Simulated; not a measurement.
{"property": "capture of carriers at a defect's level", "host": "diamond", "formula": "C", "space_group": "Fd-3m", "defect": "Mg on a site of C next to Sn on a site of C", "symbol": "Mg_C–Sn_C", "level": "(0/-1)", "series": ["Capture at the levels of Mg_C–Sn_C in diamond", "Capture at the (0/-1) level of Mg_C in diamond, alone and with a neighbouring defect", "Capture at the (0/-1) level of Sn_C in diamond, alone and with a neighbouring defect"], "method": "Every value is calculated by DFT, and not measured, in our plane-wave PAW DFT code. Each is under its method's name: the screened hybrid HSE06; DD-r²SCAN, which is r²SCAN with a share of 1/ε∞ = 0.173 of unscreened exact exchange; the middle-range hybrid HISS; or plain r²SCAN, whose gap is too narrow. The cell has 216 sites, on r²SCAN's lattice, with a shifted 2×2×2 k-mesh and smooth cutoffs centred on 390 eV (HSE06, DD-r²SCAN, HISS and r²SCAN). Each charge's start came from a search of many sites, shapes and spins in r²SCAN and HSE06, on an earlier build. HSE06 relaxed those starts. To find two states that a downhill path joins, one charge's structure is then given the other charge and relaxed. Each method relaxed both states at those spins, and followed each along the line through the minima, with closed shells kept unpolarised. Lower electronic states were searched for at both minima's structures, and not at the other points. The points take a looser SCF tolerance than the default, which moved a test's energy by under 0.2 meV. Where the carrier leaves its orbital on the defect, the difference of the two curves is extended as a straight line. Levels have Kumagai and Oba's correction (Phys. Rev. B 89, 195205), and count from that method's own band edges. Cross-sections follow Alkauskas, Yan and Van de Walle (Phys. Rev. B 90, 075202), on each method's anharmonic curves. All take HSE06's electron–phonon coupling with the bands within 26 meV of the edge, uncorrected for the cell's charge, and a point charge's Sommerfeld factor at HSE06's harmonic mean mass. That analysis is by our own code. There is no spin–orbit coupling, dispersion term, vibrational entropy or narrowing of the gap by vibrations.", "lab_check": {"result": "This kind missed most of the marks that were set before it was compared with measurements. Only its levels passed. The figures are HSE06's, mostly for Si, Ge and GaN, and no gate oxide or silicon nitride was checked.", "levels": "Passed in HSE06 and DD-r²SCAN, and missed in the other two. 55 of 57 were found, and missed by 0.13 eV on average (10% of the gap), and by up to 0.67. DD-r²SCAN's missed by 0.13, HISS's by 0.18 and r²SCAN's by 0.28. Differences within a host missed by 0.14 eV, which is 90% of their mean size, though those over 0.2 eV had the right sign in 93% of pairs. The only three in oxides (Ga₂O₃ and ZnO) were all about 0.4 eV too shallow (34 to 71% of their depth). HSE06's gaps of GaN and AlN are 8% too narrow, and the other hybrids' 5 to 16% too wide. Oxides' gaps may be further off.", "relaxation_energies": "Missed. 20 were too large by 0.17 eV on average (53% of the measured mean), as an offset and not a factor, and the other hybrids' were larger still. In GaN about 0.07 eV of that comes from how the measured ones are defined. Changes within a host were good to 28%, and those over 0.1 eV had the right sign in 96% of pairs. Ten phonon energies were 37% too low, largely as they leave out the ions beyond the cell.", "light": "Missed. All 16 energies were too low, by 0.45 eV on average (17%; DD-r²SCAN's missed by 12% and HISS's by 11%) and by up to 1.3 in ZnO, though changes over 0.2 eV within a host all had the right sign. Ten widths in GaN were within 11% on average, but their order was unreliable.", "cross_sections": "Missed badly. 30 of 44 got a value. The 16 that release under three times their relaxation energy were off by a median factor of 10, and by up to 10⁵. The other 14 were off by a median factor of about 6,000, and by up to 10¹⁰ or more, nearly all too low, as were all 7 at attractive centres.", "barriers": "Missed. The cross-sections' own had a value for only 11, which missed by 0.02 eV on average, or as much as their size. Of the 16 classical barriers on the curves, 8 were under 0.1 eV, and the rest were 0.12 to 2.3 eV. So a high barrier or a small cross-section here doesn't show that the real capture is slow."}, "known_error": "A random sample, of 69 levels of 25 defects, was repeated in HSE06 in a cell about twice as large, at one k-point. In gaps over 2 eV the levels moved by 0.3% of the gap on average, the relaxation energies by 1.5% of their mean and the barriers by 5% of theirs. In narrower gaps those were 1.3%, 7% and 27%, the last mostly in a few cases. Cross-sections typically moved under twofold, but at worst by over 10⁵ (in Ge). By the later, fuller set of those repeats, about one in nine distances between the minima, and one in seven Huang–Rhys factors, moved by 10% or more. Searching 26 crossings in all coordinates changed their barriers by about 20% of their mean, and lowered 5 by over 0.1 eV. In a small cell, VASP's HSE06 repeated 172 sums of the two relaxation energies to 0.3% of their mean in the wider gaps, and to 0.5% in the narrower. In one more it ended in another electronic state, and was 55% higher. A barrier that rests on an extended curve is rough. Searching 61 defects again, with three times the random moves, found a lower state at 7 of their 183 stable charges (4%).", "definitions": "Q is the mass-weighted distance along the straight line from the higher charge's minimum (x = 0) to the lower's (x = 1). A charge's relaxation energy is its energy at the other's structure above its own minimum. Its phonon energy is from the cell's curvature along Q about that minimum, and its Huang–Rhys factor counts the phonons in its relaxation. A barrier on the curves is the least classical energy at which the two states meet, with the carrier at its band's edge. Tunnelling or a crossing off the line can make a real activation energy far lower, and a repulsive centre's field adds to it. Marcus's is (released − λ)²/4λ, for the mean relaxation energy λ, where the two are within twofold. A capture is inverted if it releases more than the final charge's relaxation energy. Light's energies are vertical ones, between the level and that band's edge. They're given where they lie in the gap and both charges keep the carrier on the defect, and don't show that it glows. A width is at half height, for a Gaussian. It takes one vibration along the line for all those in the cell, and so is narrower than they would give wherever soft and stiff ones both take part. A cross-section is for direct capture by many phonons alone, into one final structure, and is the coefficient over √(3kT/m), with the density-of-states mass. It leaves out capture through excited or hydrogen-like states, other vibrations, Auger capture and light, so a real one can be far larger. The carrier is taken to be in its band, though many oxides trap holes by themselves. A host's atom between the sites, with an empty site beside it, has sometimes just swung aside by about 1 Å, with its bonds whole. A small v is a vacancy.", "notes_with_values_in_HSE06_unless_they_name_another_method": ["Some of these results are doubtful; see the notes after them."], "band_gap_eV": {"HSE06": 5.29, "DD-r²SCAN": 5.59, "HISS": 6.02, "r²SCAN": 4.36}, "level_above_valence_band_eV": {"HSE06": 4.78, "DD-r²SCAN": 4.79, "HISS": 5.2, "r²SCAN": 4.09}, "distance_between_the_minima_u½Å": {"HSE06": 2.0, "DD-r²SCAN": 1.98, "HISS": 2.04, "r²SCAN": 1.94}, "longest_move_of_an_atom_Å": {"HSE06": 0.29, "DD-r²SCAN": 0.29, "HISS": 0.3, "r²SCAN": 0.28}, "states": [{"charge": 0, "net_spin_μB": 0, "structure_in_HSE06": "One Mg lies between the sites, with 9 C at 1.84 to 2.07 Å and 1 Sn at 2.26 Å. One Sn lies 0.45 Å from a 4-fold site of C, with 6 C at 1.97 to 2.33 Å and 1 Mg at 2.26 Å. A 4-fold site of C is empty, 1.17 Å from the Mg and 1.09 Å from the Sn. Those two atoms are 2.26 Å apart.", "relaxation_energy_eV": {"HSE06": 1.42, "DD-r²SCAN": 1.41, "HISS": 1.58, "r²SCAN": 1.27}, "phonon_energy_meV": {"HSE06": 73, "DD-r²SCAN": 73, "HISS": 75, "r²SCAN": 71}, "Huang_Rhys_factor": {"HSE06": 19.0, "DD-r²SCAN": 19.0, "HISS": 21.0, "r²SCAN": 18.0}}, {"charge": -1, "net_spin_μB": 1, "structure_in_HSE06": "One Mg lies between the sites, with 9 C at 1.81 to 2.07 Å and 1 Sn at 2.30 Å. One Sn lies 0.52 Å from a 4-fold site of C, with 6 C at 1.99 to 2.31 Å and 1 Mg at 2.30 Å. A 4-fold site of C is empty, 1.29 Å from the Mg and 1.02 Å from the Sn. Those two atoms are 2.30 Å apart. Of the host's other atoms, these have drawn apart: C–C from 1.54 to 2.15 Å.", "relaxation_is_a_rough_one_from_an_extended_curve_in": "HSE06, DD-r²SCAN and r²SCAN", "relaxation_energy_eV": {"HSE06": 1.56, "DD-r²SCAN": 1.66, "HISS": 1.26, "r²SCAN": 1.36}, "phonon_energy_meV": {"HSE06": 61, "DD-r²SCAN": 63, "HISS": 64, "r²SCAN": 61}, "Huang_Rhys_factor": {"HSE06": 26.0, "DD-r²SCAN": 26.0, "HISS": 20.0, "r²SCAN": 22.0}}], "electron_capture": {"reaction": "Mg_C–Sn_C(0) + e⁻ → Mg_C–Sn_C(-1)", "centre": "neutral", "energy_released_eV": {"HSE06": 0.52, "DD-r²SCAN": 0.8, "HISS": 0.81, "r²SCAN": 0.27}, "barrier_rests_on_an_extended_curve_in": "HSE06, DD-r²SCAN and r²SCAN", "Marcus's_barrier_eV": {"HSE06": 0.16, "DD-r²SCAN": 0.09, "HISS": 0.06, "r²SCAN": 0.21}, "absorbed_light_that_frees_the_carrier_eV": {"HSE06": 1.94, "DD-r²SCAN": 2.21, "HISS": 2.4, "r²SCAN": 1.54}, "direct_multiphonon_cross_section_at_300_K_cm²": {"HSE06": 3.5e-18, "DD-r²SCAN": 5.3e-17, "HISS": 1.6e-17, "r²SCAN": 3.7e-19}, "its_range_among_the_hybrids_in_decades": 1.2, "in_HSE06": {"coupling_eV_per_u½Å": 0.04, "coupling_taken_at": "Mg_C–Sn_C(-1)", "Sommerfeld_factor_at_300_K": 1.0, "coefficient_at_300_K_cm³_per_s": 5.9e-11, "cross_section_cm²": {"150 K": 6.9e-19, "450 K": 1.4e-17}, "its_activation_energy_near_300_K_eV": 0.09}}, "hole_capture": {"reaction": "Mg_C–Sn_C(-1) + h⁺ → Mg_C–Sn_C(0)", "centre": "attractive", "energy_released_eV": {"HSE06": 4.78, "DD-r²SCAN": 4.79, "HISS": 5.2, "r²SCAN": 4.09}, "barrier_on_the_curves_eV": {"HSE06": "over 2.5", "DD-r²SCAN": "over 2.5", "HISS": "over 2.5", "r²SCAN": "not found, as the level stops moving"}, "Marcus's_barrier_eV": {"HSE06": 1.82, "DD-r²SCAN": 1.72, "HISS": "over 2.5", "r²SCAN": 1.47}, "emitted_light_eV": {"HSE06": 3.36, "DD-r²SCAN": 3.38, "HISS": 3.62, "r²SCAN": 2.82}, "its_width_at_0_K_eV": {"HSE06": 0.5, "DD-r²SCAN": 0.5, "HISS": 0.54, "r²SCAN": 0.47}, "doubts_on_the_cross_section": "In HSE06 the capture releases over three times its relaxation energy, where one vibration gives far too little, and other routes usually take over. The coupling along the line is very weak, as it is where symmetry forbids it, so other vibrations, or a band just past the edge, may carry the capture. An attractive centre often captures much faster through its hydrogen-like states.", "direct_multiphonon_cross_section_at_300_K_cm²": {"HSE06": "under 1e-24", "DD-r²SCAN": "under 1e-24", "HISS": "under 1e-24"}, "in_HSE06": {"coupling_eV_per_u½Å": 0.0037, "coupling_taken_at": "Mg_C–Sn_C(-1)", "Sommerfeld_factor_at_300_K": 16.0}}, "agreement_between_methods": {"the_level_lies": {"in the gap's upper half": "HSE06, DD-r²SCAN, HISS and r²SCAN"}, "the_lower_barrier_on_the_curves_is": {"the electron's": "HSE06, DD-r²SCAN and HISS"}, "the_electron's_capture_is": {"not inverted": "HSE06, DD-r²SCAN, HISS and r²SCAN"}, "the_hole's_capture_is": {"inverted": "HSE06, DD-r²SCAN, HISS and r²SCAN"}, "range_of_λ_among_the_hybrids_as_percent_of_its_mean": 8}, "atoms_in_HSE06": {"orbital_that_takes_the_carrier": "By Löwdin's projections at x = 0.5 and one k-point, which can make like atoms differ, it has 31% on C5 (mostly p) and 28% on C11 (mostly p), and 9% on the half of the atoms that is furthest from the defect.", "bonds_and_near_distances_that_change_most_Å_from_0_to_-1": ["C11–C5 1.633 → 2.155", "C1–Mg1 1.850 → 1.959", "C11–C4 1.633 → 1.527", "C5–C2 1.608 → 1.525", "C10–C5 1.633 → 1.551", "C11–Mg1 2.071 → 1.990"], "columns": "atom | place at x = 0, in Å from the defect's middle | move to x = 1, in Å | moments at x = 0 and 1, in μB", "nearest_atoms": ["Mg1 | 0.66 -0.66 0.66 | -0.01 -0.03 0.17 | 0.00 0.03", "Sn1 | -0.65 0.65 -0.65 | 0.03 -0.05 0.04 | 0.00 0.01", "C1 | 0.96 -0.96 -1.14 | -0.01 0.01 0.06 | 0.00 0.00", "C2 | -1.14 -0.96 0.96 | -0.04 -0.06 -0.05 | 0.00 0.02", "C3 | 0.96 1.14 0.96 | 0.02 0.00 0.01 | 0.00 0.01", "C4 | 1.84 0.11 1.84 | 0.05 0.05 0.04 | 0.00 0.03", "C5 | -0.11 -1.84 1.84 | -0.17 -0.16 -0.17 | 0.00 0.32", "C6 | 1.84 -1.84 -0.11 | -0.03 0.02 0.01 | 0.00 0.01", "C7 | -1.92 -0.17 -1.92 | 0.00 0.01 0.00 | 0.00 0.00", "C8 | 0.17 1.92 -1.92 | -0.01 -0.01 0.01 | 0.00 0.00", "C9 | -1.92 1.92 0.17 | 0.01 -0.01 -0.01 | 0.00 0.00", "C10 | 0.86 -2.71 0.86 | -0.06 -0.03 -0.02 | 0.00 0.02", "C11 | 0.86 -0.86 2.71 | 0.16 0.16 0.08 | 0.00 0.25"]}, "curves_in_HSE06": {"columns": "x | Q in u½Å | the cell's energy in eV above its own minimum, of Mg_C–Sn_C(0) | of Mg_C–Sn_C(-1). Brackets mark a point that the curve leaves out, as one charge's electrons are changing their state there or before it, and a dash one that wasn't obtained.", "points": ["-0.75 | -1.50 | 2.669 | –", "-0.60 | -1.19 | 1.457 | –", "-0.43 | -0.86 | 0.645 | –", "-0.27 | -0.54 | 0.222 | (1.197)", "0.00 | 0.00 | 0.000 | (1.007)", "0.25 | 0.50 | 0.129 | (0.837)", "0.50 | 1.00 | 0.447 | 0.431", "0.75 | 1.50 | 0.887 | 0.111", "1.00 | 2.00 | 1.419 | 0.000", "1.28 | 2.56 | 2.109 | 0.137", "1.59 | 3.17 | 2.988 | 0.587", "1.92 | 3.84 | 4.080 | 1.388", "2.28 | 4.55 | 5.476 | 2.593"]}, "host_crystal": {"primitive_cell_Å": ["0.0000 1.7799 -1.7799", "-1.7799 -1.7799 0.0000", "0.0000 1.7799 1.7799"], "supercell_matrix": [[-3, 0, 3], [-3, 0, -3], [-3, -6, -3]], "nearest_image_Å": 10.7, "means_over_directions_in_r²SCAN": {"optical_permittivity": 5.78, "static_permittivity": 5.78}, "masses_of_one_band_and_valley_in_HSE06": {"electron": {"density_of_states": 0.48, "harmonic_mean": 0.37}, "hole": {"density_of_states": 0.61, "harmonic_mean": 0.33}}}, "notes_on_the_results": {"notes_with_values_in_HSE06_unless_they_name_another_method": ["In Mg_C–Sn_C(0), Mg has left its site.", "In Mg_C–Sn_C(-1), Mg has left its site.", "In HISS the carrier changes its orbital on the defect between the minima. The curves keep to one orbital, so barriers beyond that change are less sure.", "In r²SCAN the level stops moving along the line before it reaches the valence band. An excited state, which an extended curve may follow, or other motions could still take it there, so this doesn't show that holes are captured slowly."]}, "run_times": ["HSE06 relaxation and search for lower electronic states in our DFT code, 3 runs (216 atoms): 22 to 30 s each on one H100.", "HSE06 in our DFT code: both charges' relaxations, the points of both curves, and the searches for lower electronic states (216 atoms): 156 s on one H100.", "HSE06 relaxation of the perfect supercell, and band edges in the primitive cell, in our DFT code (216 atoms): 9 s on one H200.", "HSE06 electron–phonon couplings with the band edges in our DFT code (216 atoms): 75 s on one H100.", "DD-r²SCAN in our DFT code: both charges' relaxations, the points of both curves, and the searches for lower electronic states (216 atoms): 204 s on one H100.", "DD-r²SCAN relaxation of the perfect supercell, and band edges in the primitive cell, in our DFT code (216 atoms): 15 s on one H200.", "HISS in our DFT code: both charges' relaxations, the points of both curves, and the searches for lower electronic states (216 atoms): 316 s on one H100.", "HISS relaxation of the perfect supercell, and band edges in the primitive cell, in our DFT code (216 atoms): 27 s on one H200.", "r²SCAN in our DFT code: both charges' relaxations, the points of both curves, and the searches for lower electronic states (216 atoms): 989 s on 32 vCPUs (AMD EPYC 9755).", "r²SCAN relaxation of the perfect supercell, and band edges in the primitive cell, in our DFT code (216 atoms): 27 s on 32 vCPUs (Intel Xeon)."]}